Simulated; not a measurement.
{"material": "TiN(001) on WSi-ended W₅Si₃(110) (W₅Si₃ structure)", "family": "metal films on silicides and a germanide", "design": {"metal": "TiN(001)", "substrate": "W5Si3(110):WSi"}, "interface": "TiN(001) on WSi-ended W₅Si₃(110) (W₅Si₃ structure)", "metal_structure": "rock salt", "model": "A clean film on a clean face, at 0 K. It is strained to a common cell with at least six of its atoms to a layer, and never to a smaller one or a multiple of that, even where the two lattices match, so it usually meets the face at many different sites. The work of adhesion is the work to part them, or twice the metal's surface energy if that is less. The contact angle follows from it by the Young–Dupré equation.", "method": "r²SCAN+rVV10 with PAW at 450 eV, in the DFT code. The learned potential PET-MAD searched for the face's reconstruction and the film's placing, and DFT relaxed the lowest that it found, with the ceramic's lower half held and the film's outer layers rigid. There is no dipole correction. Each material's crystal and surface energy, and an insulator's band edges, were calculated once beforehand, and aren't among this design's timed runs.", "check_against_measurements": {"summary": "No measurement of wetting was found for these crystals, so the values are unchecked. On insulating oxides and halides, the same method's changes were 0.73 J/m² off, against 0.84 for predicting none.", "properties": {}}, "warnings": ["This face's ending names its highest atoms, or an ionic crystal's highest cation, which needn't make up its whole outer plane.", "The film is perfectly ordered, and none of its elements is let gather at a face. Its contact angle is only formal."], "work_of_adhesion_J_per_m2": 2.6, "work_to_part_J_per_m2": 2.6, "work_to_part_before_sides_relax_J_per_m2": 4.47, "work_to_part_by_PET_MAD_J_per_m2": 1.63, "given_back_as_sides_relax_J_per_m2": {"film": 0.78, "ceramic": 1.1}, "contact_angle_degrees": 63, "metal_surface_energy_J_per_m2": 1.78, "ceramic_surface_energy_mean_of_both_faces_J_per_m2": 2.75, "first_layer_above_highest_ceramic_atom_angstrom": 2.09, "first_layer_to_nearest_ceramic_atom": {"N–W": {"least_angstrom": 2.08, "mean_angstrom": 2.57, "film_atoms": 15, "film_atoms_near_the_least": 10, "near_means_within_angstrom": 0.35}, "N–Si": {"least_angstrom": 2.53, "mean_angstrom": 3.3, "film_atoms": 15, "film_atoms_near_the_least": 2, "near_means_within_angstrom": 0.35}, "Ti–W": {"least_angstrom": 2.62, "mean_angstrom": 2.81, "film_atoms": 15, "film_atoms_near_the_least": 11, "near_means_within_angstrom": 0.35}, "Ti–Si": {"least_angstrom": 2.51, "mean_angstrom": 3.2, "film_atoms": 15, "film_atoms_near_the_least": 6, "near_means_within_angstrom": 0.35}}, "in_the_top_angstrom_of_a_cell_of_the_bare_face": "1 Si and 2 W", "area_angstrom2": 133.9, "film_principal_strains": [0.0437, -0.0419], "angle_as_laid_between_film_shortest_in_plane_bond_and_face_shortest_repeat_degrees": 24.7, "k_mesh": [3, 2, 1], "crystals": ["W₅Si₃ is indexed in I4/mcm, with a = 9.601 Å, c = 4.930 Å, as DFT relaxed it. It started from the Materials Project's entry mp-31219, which PET-MAD relaxed first."], "structure_relaxed_by_PET_MAD": {"cell_angstrom": [[3.366, -9.269, 0.0], [14.445, 0.0, 0.0], [0.0, 0.0, 32.069]], "elements": ["W", "W", "W", "W", "W", "W", "W", "W", "Si", "Si", "Si", "Si", "W", "W", "W", "W", "W", "W", "W", "W", "Si", "Si", "Si", "Si", "Si", "Si", "Si", "Si", "W", "W", "W", "W", "W", "W", "W", "W", "W", "W", "W", "W", "W", "W", "W", "W", "Si", "Si", "Si", "Si", "W", "W", "W", "W", "W", "W", "W", "W", "Si", "Si", "Si", "Si", "Si", "Si", "Si", "Si", "W", "W", "W", "W", "W", "W", "W", "W", "Si", "Si", "Si", "Si", "W", "W", "W", "W", "W", "W", "W", "W", "Si", "Si", "Si", "Si", "Si", "Si", "Si", "Si", "W", "W", "W", "W", "W", "W", "W", "W", "W", "W", "W", "W", "W", "W", "W", "W", "Si", "Si", "Si", "Si", "W", "W", "W", "W", "W", "W", "W", "W", "Si", "Si", "Si", "Si", "Si", "Si", "Si", "Si", "Ti", "Ti", "Ti", "Ti", "Ti", "Ti", "Ti", "Ti", "Ti", "Ti", "Ti", "Ti", "Ti", "Ti", "Ti", "N", "N", "N", "N", "N", "N", "N", "N", "N", "N", "N", "N", "N", "N", "N", "Ti", "Ti", "Ti", "Ti", "Ti", "Ti", "Ti", "Ti", "Ti", "Ti", "Ti", "Ti", "Ti", "Ti", "Ti", "N", "N", "N", "N", "N", "N", "N", "N", "N", "N", "N", "N", "N", "N", "N", "Ti", "Ti", "Ti", "Ti", "Ti", "Ti", "Ti", "Ti", "Ti", "Ti", "Ti", "Ti", "Ti", "Ti", "Ti", "N", "N", "N", "N", "N", "N", "N", "N", "N", "N", "N", "N", "N", "N", "N", "Ti", "Ti", "Ti", "Ti", "Ti", "Ti", "Ti", "Ti", "Ti", "Ti", "Ti", "Ti", "Ti", "Ti", "Ti", "N", "N", "N", "N", "N", "N", "N", "N", "N", "N", "N", "N", "N", "N", "N"], "positions_angstrom": [[10.96, -3.581, 18.034], [3.945, -3.924, 18.098], [12.268, -9.015, 18.038], [4.896, -8.522, 17.981], [13.757, -3.072, 17.985], [6.384, -2.574, 18.041], [14.705, -7.664, 18.1], [7.695, -8.005, 18.031], [11.29, -1.028, 17.818], [3.994, -1.288, 17.82], [12.765, -5.683, 18.011], [5.881, -5.903, 18.012], [13.548, -0.287, 17.032], [6.27, -0.25, 16.965], [15.21, -5.093, 17.058], [8.274, -4.851, 17.981], [9.015, -2.073, 16.964], [1.73, -2.015, 17.032], [10.372, -6.731, 17.97], [3.44, -6.493, 17.058], [9.91, -4.45, 15.872], [2.763, -4.21, 15.765], [11.601, -8.862, 15.599], [4.428, -8.92, 15.616], [14.221, -2.664, 15.618], [7.046, -2.72, 15.598], [15.885, -7.378, 15.765], [8.745, -7.153, 15.861], [11.669, -2.318, 15.644], [4.503, -2.309, 15.583], [13.285, -6.96, 15.718], [6.145, -6.953, 15.68], [10.776, -0.007, 15.58], [3.612, 0.003, 15.642], [12.509, -4.63, 15.676], [5.366, -4.622, 15.716], [9.032, -2.015, 14.267], [1.795, -1.998, 14.338], [10.677, -6.557, 14.378], [3.457, -6.578, 14.376], [13.486, -0.318, 14.34], [6.253, -0.302, 14.269], [15.193, -5.006, 14.374], [7.975, -5.027, 14.379], [11.272, -1.177, 13.365], [4.016, -1.147, 13.366], [12.946, -5.819, 13.404], [5.708, -5.775, 13.405], [13.39, -3.033, 13.277], [6.164, -3.026, 13.249], [15.056, -7.614, 13.314], [7.836, -7.637, 13.325], [10.817, -3.946, 13.329], [3.599, -3.972, 13.315], [12.488, -8.561, 13.25], [5.265, -8.552, 13.278], [1.268, -3.485, 12.295], [8.487, -3.499, 12.29], [2.94, -8.099, 12.296], [10.164, -8.086, 12.291], [0.42, -1.158, 12.294], [7.642, -1.158, 12.279], [2.103, -5.792, 12.295], [9.326, -5.792, 12.308], [9.972, -1.624, 11.274], [2.75, -1.624, 11.274], [11.655, -6.258, 11.274], [4.432, -6.258, 11.274], [12.537, -0.693, 11.274], [5.314, -0.693, 11.274], [14.22, -5.327, 11.274], [6.997, -5.327, 11.274], [12.096, -3.476, 11.167], [4.873, -3.476, 11.167], [13.779, -8.11, 11.167], [6.556, -8.11, 11.167], [14.344, -2.659, 10.247], [7.122, -2.659, 10.247], [16.027, -7.293, 10.247], [8.805, -7.293, 10.247], [9.847, -4.292, 10.247], [2.625, -4.292, 10.247], [11.53, -8.927, 10.247], [4.308, -8.927, 10.247], [9.106, -1.939, 8.897], [1.884, -1.939, 8.897], [10.789, -6.573, 8.897], [3.567, -6.573, 8.897], [13.403, -0.378, 8.897], [6.18, -0.378, 8.897], [15.086, -5.013, 8.897], [7.863, -5.013, 8.897], [14.196, -9.26, 8.89], [6.974, -9.26, 8.89], [12.514, -4.626, 8.89], [5.291, -4.626, 8.89], [11.678, -2.325, 8.89], [4.456, -2.325, 8.89], [13.361, -6.96, 8.89], [6.139, -6.96, 8.89], [9.888, -4.277, 7.539], [2.666, -4.277, 7.539], [11.571, -8.911, 7.539], [4.349, -8.911, 7.539], [14.304, -2.674, 7.539], [7.081, -2.674, 7.539], [15.986, -7.308, 7.539], [8.764, -7.308, 7.539], [12.096, -3.475, 6.473], [4.873, -3.475, 6.473], [13.779, -8.11, 6.473], [6.556, -8.11, 6.473], [12.535, -0.694, 6.581], [5.313, -0.694, 6.581], [14.218, -5.328, 6.581], [6.996, -5.328, 6.581], [9.974, -1.622, 6.581], [2.752, -1.622, 6.581], [11.657, -6.257, 6.581], [4.434, -6.257, 6.581], [14.866, -1.159, 5.501], [7.643, -1.159, 5.501], [16.548, -5.793, 5.501], [9.326, -5.793, 5.501], [1.263, -3.476, 5.5], [8.486, -3.476, 5.5], [2.946, -8.11, 5.5], [10.169, -8.11, 5.5], [9.654, -13.627, 20.182], [7.797, -11.077, 20.275], [6.064, -8.589, 20.374], [7.459, -15.388, 20.108], [13.818, -14.21, 20.255], [11.974, -11.783, 19.911], [10.041, -9.069, 19.905], [11.565, -15.914, 20.251], [17.922, -14.737, 20.11], [15.954, -12.267, 20.377], [14.217, -9.781, 20.273], [15.724, -16.499, 20.179], [5.524, -12.843, 20.138], [18.232, -10.429, 19.977], [19.858, -17.286, 20.138], [7.591, -13.217, 20.193], [5.792, -10.733, 20.347], [4.066, -8.304, 20.09], [19.914, -15.059, 20.339], [11.73, -13.858, 20.136], [9.887, -11.422, 20.078], [8.04, -8.787, 20.152], [9.523, -15.677, 20.414], [15.86, -14.448, 20.414], [13.978, -12.069, 20.15], [12.129, -9.436, 20.076], [13.652, -16.266, 20.134], [17.953, -12.554, 20.09], [16.225, -10.123, 20.346], [17.792, -16.908, 20.192], [9.533, -15.658, 22.395], [7.662, -13.194, 22.308], [5.81, -10.739, 22.375], [3.964, -8.277, 22.346], [13.63, -16.327, 22.336], [11.75, -13.796, 22.334], [9.918, -11.355, 22.257], [8.075, -8.886, 22.352], [17.719, -16.93, 22.306], [15.85, -14.468, 22.397], [13.94, -11.968, 22.352], [12.096, -9.499, 22.257], [19.913, -15.063, 22.323], [18.05, -12.576, 22.346], [16.205, -10.117, 22.374], [9.708, -13.501, 22.305], [7.872, -11.046, 22.327], [6.011, -8.572, 22.386], [7.497, -15.369, 22.32], [13.789, -14.142, 22.348], [11.93, -11.655, 22.23], [10.089, -9.2, 22.231], [11.596, -15.983, 22.347], [17.889, -14.755, 22.321], [16.007, -12.284, 22.386], [14.146, -9.811, 22.327], [15.676, -16.623, 22.304], [5.63, -12.894, 22.308], [18.232, -10.427, 22.317], [19.754, -17.232, 22.307], [9.724, -13.517, 24.457], [7.864, -11.045, 24.457], [6.003, -8.573, 24.457], [7.509, -15.37, 24.457], [13.801, -14.134, 24.457], [11.94, -11.663, 24.457], [10.08, -9.191, 24.457], [11.585, -15.988, 24.457], [17.877, -14.752, 24.457], [16.017, -12.281, 24.457], [14.156, -9.809, 24.457], [15.661, -16.606, 24.457], [5.648, -12.899, 24.457], [18.232, -10.427, 24.457], [19.738, -17.224, 24.457], [7.686, -13.208, 24.457], [5.826, -10.736, 24.457], [3.965, -8.264, 24.457], [19.915, -15.061, 24.457], [11.763, -13.826, 24.457], [9.902, -11.354, 24.457], [8.041, -8.882, 24.457], [9.547, -15.679, 24.457], [15.839, -14.443, 24.457], [13.978, -11.972, 24.457], [12.118, -9.5, 24.457], [13.623, -16.297, 24.457], [18.055, -12.59, 24.457], [16.194, -10.118, 24.457], [17.7, -16.915, 24.457], [9.547, -15.679, 26.569], [7.686, -13.208, 26.569], [5.826, -10.736, 26.569], [3.965, -8.264, 26.569], [13.623, -16.297, 26.569], [11.763, -13.826, 26.569], [9.902, -11.354, 26.569], [8.041, -8.882, 26.569], [17.7, -16.915, 26.569], [15.839, -14.443, 26.569], [13.978, -11.972, 26.569], [12.118, -9.5, 26.569], [19.915, -15.061, 26.569], [18.055, -12.59, 26.569], [16.194, -10.118, 26.569], [9.724, -13.517, 26.569], [7.864, -11.045, 26.569], [6.003, -8.573, 26.569], [7.509, -15.37, 26.569], [13.801, -14.134, 26.569], [11.94, -11.663, 26.569], [10.08, -9.191, 26.569], [11.585, -15.988, 26.569], [17.877, -14.752, 26.569], [16.017, -12.281, 26.569], [14.156, -9.809, 26.569], [15.661, -16.606, 26.569], [5.648, -12.899, 26.569], [18.232, -10.427, 26.569], [19.738, -17.224, 26.569]]}, "structure_relaxed_by_DFT": {"cell_angstrom": [[3.366, -9.269, 0.0], [14.445, 0.0, 0.0], [0.0, 0.0, 32.069]], "elements": ["W", "W", "W", "W", "W", "W", "W", "W", "Si", "Si", "Si", "Si", "W", "W", "W", "W", "W", "W", "W", "W", "Si", "Si", "Si", "Si", "Si", "Si", "Si", "Si", "W", "W", "W", "W", "W", "W", "W", "W", "W", "W", "W", "W", "W", "W", "W", "W", "Si", "Si", "Si", "Si", "W", "W", "W", "W", "W", "W", "W", "W", "Si", "Si", "Si", "Si", "Si", "Si", "Si", "Si", "W", "W", "W", "W", "W", "W", "W", "W", "Si", "Si", "Si", "Si", "W", "W", "W", "W", "W", "W", "W", "W", "Si", "Si", "Si", "Si", "Si", "Si", "Si", "Si", "W", "W", "W", "W", "W", "W", "W", "W", "W", "W", "W", "W", "W", "W", "W", "W", "Si", "Si", "Si", "Si", "W", "W", "W", "W", "W", "W", "W", "W", "Si", "Si", "Si", "Si", "Si", "Si", "Si", "Si", "Ti", "Ti", "Ti", "Ti", "Ti", "Ti", "Ti", "Ti", "Ti", "Ti", "Ti", "Ti", "Ti", "Ti", "Ti", "N", "N", "N", "N", "N", "N", "N", "N", "N", "N", "N", "N", "N", "N", "N", "Ti", "Ti", "Ti", "Ti", "Ti", "Ti", "Ti", "Ti", "Ti", "Ti", "Ti", "Ti", "Ti", "Ti", "Ti", "N", "N", "N", "N", "N", "N", "N", "N", "N", "N", "N", "N", "N", "N", "N", "Ti", "Ti", "Ti", "Ti", "Ti", "Ti", "Ti", "Ti", "Ti", "Ti", "Ti", "Ti", "Ti", "Ti", "Ti", "N", "N", "N", "N", "N", "N", "N", "N", "N", "N", "N", "N", "N", "N", "N", "Ti", "Ti", "Ti", "Ti", "Ti", "Ti", "Ti", "Ti", "Ti", "Ti", "Ti", "Ti", "Ti", "Ti", "Ti", "N", "N", "N", "N", "N", "N", "N", "N", "N", "N", "N", "N", "N", "N", "N"], "positions_angstrom": [[10.974, -3.637, 17.982], [3.94, -3.867, 18.052], [12.283, -9.076, 18.032], [4.852, -8.461, 17.982], [13.803, -3.125, 17.982], [6.37, -2.509, 18.032], [14.713, -7.718, 18.052], [7.678, -7.947, 17.982], [11.328, -1.103, 17.838], [3.957, -1.212, 17.838], [12.774, -5.738, 17.946], [5.879, -5.843, 17.942], [13.527, -0.225, 17.039], [6.261, -0.229, 16.94], [15.21, -5.119, 17.015], [8.269, -4.851, 17.978], [9.025, -2.088, 16.939], [1.759, -2.089, 17.04], [10.385, -6.734, 17.976], [3.443, -6.467, 17.015], [9.909, -4.473, 15.843], [2.756, -4.216, 15.751], [11.631, -8.872, 15.596], [4.44, -8.946, 15.617], [14.212, -2.638, 15.618], [7.021, -2.713, 15.596], [15.896, -7.369, 15.751], [8.743, -7.112, 15.843], [11.664, -2.341, 15.626], [4.489, -2.293, 15.598], [13.292, -6.981, 15.675], [6.158, -6.938, 15.639], [10.796, -0.023, 15.598], [3.623, 0.025, 15.626], [12.494, -4.648, 15.64], [5.36, -4.604, 15.673], [9.023, -2.011, 14.272], [1.796, -1.98, 14.329], [10.698, -6.577, 14.364], [3.467, -6.584, 14.347], [13.49, -0.336, 14.329], [6.264, -0.306, 14.272], [15.185, -5.001, 14.347], [7.954, -5.008, 14.364], [11.262, -1.162, 13.362], [4.024, -1.154, 13.362], [12.946, -5.835, 13.381], [5.706, -5.75, 13.381], [13.392, -3.027, 13.285], [6.167, -3.007, 13.242], [15.071, -7.62, 13.321], [7.848, -7.643, 13.321], [10.805, -3.943, 13.321], [3.581, -3.965, 13.321], [12.486, -8.578, 13.243], [5.26, -8.558, 13.285], [1.264, -3.482, 12.286], [8.488, -3.499, 12.287], [2.944, -8.103, 12.286], [10.164, -8.086, 12.287], [0.421, -1.158, 12.284], [7.643, -1.158, 12.268], [2.104, -5.793, 12.284], [9.326, -5.793, 12.313], [9.972, -1.624, 11.274], [2.75, -1.624, 11.274], [11.655, -6.258, 11.274], [4.432, -6.258, 11.274], [12.537, -0.693, 11.274], [5.314, -0.693, 11.274], [14.22, -5.327, 11.274], [6.997, -5.327, 11.274], [12.096, -3.476, 11.167], [4.873, -3.476, 11.167], [13.779, -8.11, 11.167], [6.556, -8.11, 11.167], [14.344, -2.659, 10.247], [7.122, -2.659, 10.247], [16.027, -7.293, 10.247], [8.805, -7.293, 10.247], [9.847, -4.292, 10.247], [2.625, -4.292, 10.247], [11.53, -8.927, 10.247], [4.308, -8.927, 10.247], [9.106, -1.939, 8.897], [1.884, -1.939, 8.897], [10.789, -6.573, 8.897], [3.567, -6.573, 8.897], [13.403, -0.378, 8.897], [6.18, -0.378, 8.897], [15.086, -5.013, 8.897], [7.863, -5.013, 8.897], [14.196, -9.26, 8.89], [6.974, -9.26, 8.89], [12.514, -4.626, 8.89], [5.291, -4.626, 8.89], [11.678, -2.325, 8.89], [4.456, -2.325, 8.89], [13.361, -6.96, 8.89], [6.139, -6.96, 8.89], [9.888, -4.277, 7.539], [2.666, -4.277, 7.539], [11.571, -8.911, 7.539], [4.349, -8.911, 7.539], [14.304, -2.674, 7.539], [7.081, -2.674, 7.539], [15.986, -7.308, 7.539], [8.764, -7.308, 7.539], [12.096, -3.475, 6.473], [4.873, -3.475, 6.473], [13.779, -8.11, 6.473], [6.556, -8.11, 6.473], [12.535, -0.694, 6.581], [5.313, -0.694, 6.581], [14.218, -5.328, 6.581], [6.996, -5.328, 6.581], [9.974, -1.622, 6.581], [2.752, -1.622, 6.581], [11.657, -6.257, 6.581], [4.434, -6.257, 6.581], [14.866, -1.159, 5.501], [7.643, -1.159, 5.501], [16.548, -5.793, 5.501], [9.326, -5.793, 5.501], [1.263, -3.476, 5.5], [8.486, -3.476, 5.5], [2.946, -8.11, 5.5], [10.169, -8.11, 5.5], [9.648, -13.631, 20.091], [7.817, -11.107, 20.213], [6.077, -8.619, 20.301], [7.508, -15.366, 20.004], [13.82, -14.211, 20.191], [11.976, -11.773, 19.92], [10.043, -9.08, 19.919], [11.565, -15.912, 20.191], [17.877, -14.757, 20.004], [15.943, -12.235, 20.3], [14.202, -9.746, 20.213], [15.738, -16.492, 20.091], [5.505, -12.881, 20.08], [18.232, -10.427, 19.909], [19.88, -17.241, 20.08], [7.579, -13.203, 20.148], [5.791, -10.745, 20.316], [4.078, -8.302, 20.073], [19.915, -15.061, 20.272], [11.734, -13.846, 20.113], [9.896, -11.409, 20.068], [8.053, -8.794, 20.128], [9.538, -15.694, 20.393], [15.848, -14.429, 20.392], [13.966, -12.059, 20.127], [12.124, -9.445, 20.069], [13.651, -16.276, 20.112], [17.942, -12.552, 20.073], [16.228, -10.108, 20.315], [17.806, -16.92, 20.148], [9.528, -15.642, 22.325], [7.661, -13.204, 22.214], [5.807, -10.77, 22.31], [3.98, -8.283, 22.25], [13.638, -16.314, 22.257], [11.748, -13.808, 22.257], [9.918, -11.363, 22.176], [8.07, -8.887, 22.29], [17.724, -16.918, 22.215], [15.858, -14.48, 22.324], [13.949, -11.967, 22.289], [12.101, -9.491, 22.176], [19.915, -15.061, 22.248], [18.039, -12.571, 22.25], [16.212, -10.084, 22.31], [9.709, -13.504, 22.246], [7.867, -11.043, 22.28], [6.012, -8.581, 22.321], [7.498, -15.371, 22.252], [13.789, -14.132, 22.294], [11.934, -11.66, 22.183], [10.085, -9.194, 22.184], [11.596, -15.99, 22.294], [17.887, -14.752, 22.252], [16.006, -12.273, 22.32], [14.152, -9.81, 22.28], [15.676, -16.618, 22.245], [5.627, -12.903, 22.251], [18.232, -10.427, 22.258], [19.757, -17.219, 22.251], [9.724, -13.516, 24.399], [7.864, -11.045, 24.399], [6.003, -8.573, 24.399], [7.508, -15.37, 24.399], [13.8, -14.134, 24.399], [11.94, -11.662, 24.399], [10.079, -9.191, 24.399], [11.584, -15.988, 24.399], [17.877, -14.752, 24.399], [16.016, -12.28, 24.399], [14.156, -9.809, 24.399], [15.661, -16.606, 24.399], [5.648, -12.898, 24.399], [18.232, -10.427, 24.399], [19.737, -17.224, 24.399], [7.686, -13.207, 24.399], [5.825, -10.736, 24.399], [3.965, -8.264, 24.399], [19.915, -15.061, 24.399], [11.762, -13.825, 24.399], [9.902, -11.354, 24.399], [8.041, -8.882, 24.399], [9.546, -15.679, 24.399], [15.839, -14.443, 24.399], [13.978, -11.972, 24.399], [12.118, -9.5, 24.399], [13.623, -16.297, 24.399], [18.054, -12.589, 24.399], [16.194, -10.118, 24.399], [17.699, -16.915, 24.399], [9.546, -15.679, 26.511], [7.686, -13.207, 26.511], [5.825, -10.736, 26.511], [3.965, -8.264, 26.511], [13.623, -16.297, 26.511], [11.762, -13.825, 26.511], [9.902, -11.354, 26.511], [8.041, -8.882, 26.511], [17.699, -16.915, 26.511], [15.838, -14.443, 26.511], [13.978, -11.972, 26.511], [12.118, -9.5, 26.511], [19.915, -15.061, 26.511], [18.054, -12.589, 26.511], [16.194, -10.118, 26.511], [9.724, -13.516, 26.511], [7.864, -11.045, 26.511], [6.003, -8.573, 26.511], [7.508, -15.37, 26.511], [13.8, -14.134, 26.511], [11.94, -11.662, 26.511], [10.079, -9.191, 26.511], [11.584, -15.988, 26.511], [17.877, -14.752, 26.511], [16.016, -12.28, 26.511], [14.156, -9.809, 26.511], [15.661, -16.606, 26.511], [5.648, -12.898, 26.511], [18.232, -10.427, 26.511], [19.737, -17.224, 26.511]]}, "run_times": ["search of a film's placings with PET-MAD (248 atoms): 252 s on 16 vCPUs (AMD EPYC).", "r²SCAN+rVV10 relaxation of a slab (248 atoms): 456 s on 60 vCPUs (AMD EPYC).", "r²SCAN+rVV10 relaxation of a slab, 4 runs (120 to 128 atoms): 78 to 1,848 s each on 16 vCPUs (AMD EPYC)."]}